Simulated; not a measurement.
{"formula": "Hf6FeGa2", "space_group": "P-62m", "property": "electron–phonon coupling and superconductivity", "method": {"name": "An attempt at harmonic phonons and their coupling to the electrons by linear response in r²SCAN, without spin–orbit coupling, and then at the isotropic Eliashberg equations, with an assumed μ* of 0.13, the conventional value (arXiv:cond-mat/9604124), which we take at the phonons' root mean square energy", "program": "dft", "known_error": "In our tests on 39 superconductors it gave 0.3 to 5.5 times the measured transition temperature, and typically 1.3 times, on 20 its λ was typically 1.5 times the value inferred from experiment, and a few metals that hardly superconduct, or don't, got transitions of up to 12 K."}, "notes": ["Spin fluctuations are left out, and if they are strong here they would lower the transition, or remove it.", "The remaining notes are on the crystal's structure and ground state.", "r²SCAN puts the magnetic metals Cr, Fe and Co too low in energy beside many of their compounds, so one that has been made can seem unstable, most of all where that element is among its competing phases.", "r²SCAN can give a metal moments that are too large, or that the real one lacks, and can choose the wrong order."], "caution": "Some of these results are doubtful; see the notes after them.", "structure": {"cell": {"a": 7.726, "c": 3.338}, "sites": [["Hf", "3f", 0.3972, 0, 0], ["Hf", "3g", 0.749, 0, 0.5], ["Fe", "1a", 0, 0, 0], ["Ga", "2d", "1/3", "2/3", 0.5]], "relaxed_in": "r²SCAN", "starting_structure": "a calculated one from the Materials Project"}, "values": {"electron_phonon_coupling_lambda": null, "superconducting_temperature_K": null}, "ground_state": {"method": "r²SCAN", "program": "dft", "energy_above_hull_meV_per_atom": 33, "magnetic_order": "antiferromagnetic"}, "notes_on_the_results": {"notes": ["No value is given. The ground state has moments, which a run in PBEsol didn't keep, and this calculation is of the crystal without them.", "The run's numbers follow all the same. They may be far off.", "The DFT code relaxed the crystal again in r²SCAN, where its volume is 0.5% smaller. Linear response gave its harmonic phonons and their coupling to the electrons, on a mesh that stands for a supercell 13 Å wide. The electrons' smearing of 0.4 eV, with which the phonons were calculated, can hide a weak charge-density wave. For the sums over the Fermi surface, the phonons and their coupling were interpolated onto a much denser mesh.", "Coupling: λ = 0.88, with 1.06 states per eV per atom at r²SCAN's Fermi level. The density of states is averaged over much less than 0.1 eV, and a mean over that range differs from it. The phonons that couple have a logarithmic mean of 11.1 meV and a root mean square of 13.7 meV, so λ⟨ω²⟩ = 166 meV². That product goes inversely as the mass of the atoms that move, so it weighs light atoms most, and compares the strength of scattering only between crystals of like masses. The highest phonon is 30.4 meV.", "Phonons under 10.7 meV give half of λ. By wavevector, the 47% of the zone that couples most strongly gives half. The three lowest of the 27 branches give 29%. By the atoms that move, Hf gives 0.67, Fe gives 0.09 and Ga gives 0.12.", "Transition: the isotropic Eliashberg equations give 5.8 K with an assumed repulsion of μ* = 0.13 at the phonons' root mean square energy, 7.2 K with 0.10 and 4.6 K with 0.16. McMillan's formula gives 6.1 K, and Allen and Dynes's 6.4 K.", "The anisotropic equations, which let the gap vary over the Fermi surface as it can in a clean crystal, and follow the density of states away from the Fermi level, give 6.3 K. At a quarter of that temperature, the middle 90% of the states at the Fermi level have gaps of 0.81 to 1.18 meV, a spread of 37% of their mean.", "The coupling makes the electrons 1 + λ = 1.88 times as heavy, and with that their heat capacity over the temperature is γ = 42.44 mJ/(mol K²) per formula unit. The bands alone give a plasma energy of E = 3.6 eV and a Fermi speed of v = 0.30 × 10⁶ m/s, in the mean over directions. Without defects, the London penetration depth is then ħc√(1 + λ)/E = 75 nm. Mitrović's fit gives a superconducting gap of Δ = 0.938 meV for the isotropic transition, and so a coherence length of ħv/(πΔ(1 + λ)) = 35.6 nm.", "With an eighth of the points on the mesh for the Fermi surface, λ comes out within 1%, and the transition within 0.1 K. The full mesh's density of states is within 3% of the converged one. The phonons' own mesh wasn't refined.", "The remaining notes are on the crystal's structure and ground state.", "In its magnetic order, a distortion shifts atoms by up to 0.02 Å, which is averaged out in the structure that is given."]}, "run_times": {"this_property": ["r²SCAN single point, 2 runs (9 atoms): 11 s (63 k-points) and 38 s (735 k-points) on 4 vCPUs (AMD EPYC).", "r²SCAN relaxation (9 atoms, 275 k-points, 5 steps): 38 s on 4 vCPUs (AMD EPYC).", "r²SCAN DFPT electron–phonon coupling with its ground state, Boltzmann resistivity and Eliashberg equations (9 atoms, 432 k-points, 16-point q-mesh, 5,488-point fine k- and q-mesh): 15 min on 60 vCPUs (Intel Xeon).", "Together these used 15 vCPU-hours."]}}